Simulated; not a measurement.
{"formula": "Ba8SrCa2", "space_group": "C2/m", "property": "orbital make-up of the electronic states", "method": {"name": "r²SCAN, with Löwdin's projections of the states", "program": "our DFT code", "known_error": "In our tests on 61 crystals, our DFT code and VASP agreed within 0.05 eV on a centre and 1 point on a share nine times in ten, but another choice of orbitals often changes a share by 10 to 60% of itself, and typically moves a centre by 0.1 eV, or by 0.3 for an early metal's d and 0.7 for a metal's p."}, "notes": ["Our DFT code projects the states on free atoms' orbitals, made orthogonal by Löwdin's method, and our own script averages over energy, so counts and shares are approximate."], "caution": "Some of these results are doubtful; see the notes after them.", "structure": {"cell": {"a": 26.018, "b": 4.813, "c": 11.261, "beta": 105.02}, "sites": [["Ba", "4i", 0.1077, 0, 0.4675], ["Ba", "4i", 0.186, 0, 0.8797], ["Ba", "4i", 0.3613, 0, 0.8299], ["Ba", "4i", 0.4618, 0, 0.2826], ["Sr", "2a", 0, 0, 0], ["Ca", "4i", 0.2597, 0, 0.3735]], "relaxed_in": "r²SCAN", "starting_structure": "a calculated one from the Alexandria database"}, "values": {"filled_shells": null, "shares_at_the_fermi_level_percent": null}, "ground_state": {"method": "r²SCAN", "program": "our DFT code", "energy_above_hull_meV_per_atom": 4, "magnetic_order": "ferrimagnetic"}, "notes_on_the_results": {"notes": ["A run for this analysis departs from the ground state's: a moment differs by 0.41 μB. So one of the two isn't converged, or they are in different states. For that reason its figures, which follow, don't count as the crystal's values. Filled states per atom, of the shells that this analysis covers, with their centre, and in brackets their mean energies around the 10% and the 90% mark: Ba 5p, 6.0 electrons at −14.68 eV (−14.84 to −14.54). Energies are from the Fermi level, and states are counted down to −17 eV. A shell may have gaps between its marks, and a little weight in a distant band can pull either one far out.", "A run for this analysis departs from the ground state's: a moment differs by 0.41 μB. So one of the two isn't converged, or they are in different states. For that reason its figures, which follow, don't count as the crystal's values. States at the Fermi level, per eV and per atom of each element: Ba 5d 0.617, Sr 4d 0.481 and Ca 3d 0.310. So the states there are 65% Ba 5d, 6% Sr 4d, 8% Ca 3d and 21% in other orbitals. The d shells of Ba, Sr and Ca are wide enough to take in part of their neighbours' states, so their shares can be too high. All the states, of both spins, per eV and atom: 0.695 at the Fermi level. Below it they average 1.047 over 0.3 eV and 1.021 over 1.5 eV, and above it 0.896 and 1.947. Within 1.5 eV of the Fermi level, and averaged over about 0.1 eV, that density is highest (2.69) at +1.10 eV. It is lowest (0.62) at the lower end of that range.", "The remaining notes are on the crystal's structure and ground state.", "DFT often gives a metal weak moments that the real one lacks, so this one's may not be real."]}, "run_times": {"this_property": ["Our DFT code, r²SCAN single point with density of states, 4 runs (11 atoms, 1,176-point k-mesh for the density of states, spin-polarised): from 17 min (256 k-points) to 60 min (605 k-points) on 32 vCPUs, summing to 2.2 h.", "Of these, the runs added for the analysis of the shells (methods run: r²SCAN) used 30 vCPU-hours.", "Of these, the runs added for the analysis of the Fermi level (methods run: r²SCAN) used 42 vCPU-hours.", "A calculation may also rest on runs that weren't added for it."]}}